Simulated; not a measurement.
{"film": "amorphous Ga–Zn oxide (Ga:Zn = 2:1)", "defect": "an oxygen vacancy", "series": "Oxygen vacancies in amorphous Ga–Zn oxide (Ga:Zn = 2:1), from site to site", "method": "Plane-wave PAW DFT in our DFT code, at the one k-point (¼, ¼, ¼) and at the film's own fixed lattice. r²SCAN found the structures, with the middle of a smooth cutoff at 330 eV in the searches and then at 540 eV. HSE06, DD-PBE0 and HISS are single points at those structures, at 510 eV. DD-PBE0 has 1/ε∞ = 0.313 of exact exchange, by the film's calculated ε∞, and HISS is a double range-separated hybrid. An even number of electrons was relaxed without spin, and then tested for a lower magnetic state in r²SCAN, but in the hybrids only at saddles with a narrow gap. \"HSE06, relaxed\" is no single point, but has each structure converged again in HSE06. At each charge DFT relaxed starting structures about the site, and for a full shell that stayed there a learned potential proposed more. The lowest form at the site was taken, which needn't be the lowest in the cell. Where hops were searched, it then settled, step by step, into any lower minimum that it reaches with its electrons kept, either over less than 0.2 eV or, if that minimum is no hop away, by a way no higher than its lowest hop. Values are for the settled form unless they say otherwise. A vacancy lies at that O site of the perfect film which is left over when all O are matched to those by the least movement, so it can move while trapped electrons stay on some of the same metals. An ionised one often settles at another site, and its main level then includes that move. Annealing, which wasn't done, would let an ionised one find lower sites and the glass close up further about it, and so raise its levels. A formation energy has the Fermi level at the conduction edge, counts O from ½O₂ and H from ½H₂ at rest, and has Kumagai and Oba's correction for a charge's images. A level (q/q′) is the Fermi level at which those charges tie. Levels are counted from the same method's conduction edge in the perfect cell, with its atoms at rest, so a negative one is in the gap and a positive one in the band. That edge is at Γ, from a 2×2×2 mesh. Electrons that spread over more than a quarter of the atoms are the band's, and give no value. Atoms' shares and charges, lengths and harmonic wavenumbers are r²SCAN's. A free energy adds the ideal gas and three modes for each atom that comes or goes, and no other change in the film's vibrations or edges. To see whether the glass itself had relaxed, each full shell's form was undone, with any missing O put back in the best of up to 25 holes. A form one hop away wasn't, and may include such a gain. It's the end of one of the lowest few hops, and others may end lower. In, Ga and Zn count as bonded to O within 2.65, 2.35 and 2.5 Å, and to H within 2.45, 2.2 and 2.25. A bond to O is broken or made if it passes that by 0.15 Å on both sides. Coordinates are in Å from the O, the vacant site, the H or the middle of two H.", "film's_making": "The film is modelled by 8 cubic, periodic and stoichiometric cells of 168 atoms, with no surface and no hydrogen of their own. A learned potential cooled each from a melt, at 10 K/ps from 1,900 to 700 K, at no pressure. r²SCAN relaxed the cells to zero pressure, though a cube keeps a shear stress of about 1 GPa, and aged them: it put a vacancy (neutral, and +2) or a proton at each O, or a hydride beside each metal atom, relaxed, undid that and relaxed again, and kept any form that was over 0.04 eV lower with no O–O or metal–metal bond. A wider search can still find lower ones. A sputtered or ALD film isn't made so, and its structure may differ.", "known_errors": "At 34 sites r²SCAN's search was repeated with twice the effort and another seed. Of their 60 forms, 49 kept their energy within 0.05 eV. Seven came out lower, by up to 0.4 eV (about 30% of r²SCAN's gap), and four higher, by up to 0.75. Forms in five compositions were relaxed again in cells eight times as large, in r²SCAN at the lower cutoff and with no new search. Some bare vacancies then gave their electrons to the band, and fell by 0.4 to 1.5 eV (30% of r²SCAN's gap or more), so the small cell can hold forms that a film wouldn't. They were all three neutral ones whose filled level lay within 0.3 eV of the conduction edge, three of 13 from there to 0.7, and seven of nine at +1 within 0.6, but none of 13 deeper forms. With electrons kept at the defect, 39 levels moved by 0.05 eV (root mean square; 4% of that gap), and 81 formation energies by 0.06, but 20 others, in which more than five atoms move over 0.5 Å, by 0.18 (15%). At the same structures, 16 r²SCAN levels differed in VASP by 0.04 eV, and 40 formation energies by 0.07 (root mean squares; 3 and 5% of the gap). From each method's conduction edge, 29 levels lay on average 0.57 eV higher in r²SCAN than in the RPA with G₀W₀'s edge, and 0.40 higher in HSE06 (19 and 14% of G₀W₀'s gap). DD-PBE0's and HISS's differed from the RPA's by 2 and 5% of it (root mean squares), though their gaps are 17% wider. Where the ionised vacancy barely stays at its site, how far it settles depends on the search. ", "lab_check": "We found no measured thermodynamic level or formation energy of this defect in an amorphous film, so those and their trends with composition are unchecked. In crystalline ZnO, each method makes the vacancy deep, with no stable +1 charge, as is observed. Its filled level's depth there was 32% (1.0 eV) less than its absorption peak's energy in HSE06, which misses our bar of 0.8 eV, and 9 to 11% less in DD-PBE0 and HISS. With no bar set, 53 neutral vacancies' filled levels in amorphous InGaZnO₄ were compared with the mean optical depths of states in two sorts of transistor, which were put down to vacancies only by comparison with DFT. On average HSE06's were 17 and 31% too shallow, DD-PBE0's 36 and 13% too deep, and HISS's within 15%. HSE06's gap of amorphous InGaZnO₄ is 21% under measured ones, and DD-PBE0's and HISS's are 8 to 9% over.", "cell": {"atoms": "Ga48 Zn24 O96", "side_Å": 12.9, "film's_density_g/cm³": 5.08}, "site": "cell 7, site 88 (Ga2Zn), an O that was chosen at random, apart from its cell's others", "that_O_in_the_perfect_film": {"its_metals_(and_how_many_O_each_has)": "Ga at 1.79 Å (4 O), Ga at 1.85 Å (4 O), Zn at 1.98 Å (4 O)", "Bader_charge_e": -1.32, "electron's_potential_energy_over_the_mean_at_O_eV": -0.47, "atoms_within_3.5_Å_xyz": "O 0.00 0.00 0.00; Ga -1.55 0.57 -0.69; Ga 0.70 -1.11 1.31; Zn 1.78 0.59 -0.64; O 2.51 -0.64 0.90; O 0.07 -2.76 0.91; O -1.50 2.44 -0.59; O -0.08 2.39 1.82; Ga 0.08 3.05 0.08; O 1.89 2.48 -0.02; O -1.88 0.24 -2.52; O 0.38 -0.85 3.10; O -3.22 0.48 0.19; O 2.42 -0.10 -2.26; O 0.59 2.01 -2.63; O -2.20 -1.45 2.16"}, "cell's_gap_eV": {"r²SCAN": 1.65, "HSE06": 2.89, "DD-PBE0": 4.23, "HISS": 3.79, "HSE06, relaxed": 2.83}, "calculated_static_permittivity_in_the_correction": 10.4, "charges": [{"charge": "+2", "starting_structures": "30, of which 5 went to another place or bonding", "film's_change": {"furthest_move": "Ga by 2.78 Å", "move_over_0.5_Å": "5 Ga, 8 Zn and 9 O", "bonds_broken": "4 Ga–O and 5 Zn–O", "bonds_made": "9 Ga–O and 5 Zn–O"}, "atoms_within_3.5_Å_xyz": "Zn 2.10 0.47 -0.27; O -1.44 2.17 -1.03; O 1.99 -0.04 -2.02; O -0.07 2.44 1.47; Ga 0.14 2.88 -0.35; O 2.58 -0.76 1.14; O 0.20 -2.77 1.07; O 2.05 2.39 0.07; O -2.14 -1.41 2.04; Ga 1.53 -2.08 2.19; Ga -1.01 1.56 -2.85; Zn 1.39 -1.79 -2.55", "formation_energy_eV": {"r²SCAN": 3.24, "HSE06": 3.73, "DD-PBE0": 4.93, "HISS": 4.83, "HSE06, relaxed": 3.84}, "of_which_the_images'_correction_in_r²SCAN_eV": 0.33}, {"charge": "+1", "starting_structures": "7, of which 1 gave electrons to the conduction band and 2 trapped their charge elsewhere in the film", "trapped_electrons": "weren't traced to particular atoms", "film's_change": {"furthest_move": "Ga by 1.16 Å", "move_over_0.5_Å": "2 Ga and 1 O", "bonds_broken": "1 Ga–O and 1 Zn–O", "bonds_made": "2 Ga–O and 3 Zn–O"}, "formation_energy_eV": {"r²SCAN": 5.0, "HSE06": 5.23, "DD-PBE0": 5.93, "HISS": 6.09, "HSE06, relaxed": 5.29}, "of_which_the_images'_correction_in_r²SCAN_eV": 0.13}, {"charge": "0", "starting_structures": "34", "trapped_electrons": {"in_a_bond_whose_level_is_mixed_with_r²SCAN's_highest_valence_state,_or_lies_under_it": "Ga with 3 O (and gains 0.82 e), Zn with 3 O (and gains 0.37 e)", "closest_of_those_metals": "Ga–Zn at 2.41 Å, against 3.34 in the perfect film"}, "film's_change": {"furthest_move": "Ga by 1.16 Å", "move_over_0.5_Å": "2 Ga, 1 Zn and 1 O", "bonds_broken": "1 Ga–O and 1 Zn–O", "bonds_made": "2 Ga–O and 1 Zn–O"}, "atoms_within_3.5_Å_xyz": "Zn 1.09 0.56 -0.47; Ga -1.32 0.56 -0.62; O 2.40 -0.52 0.75; O -0.08 -2.57 0.66; Ga 1.31 -1.81 1.61; O -1.51 2.52 -0.58; O 2.24 -0.23 -1.98; O -0.08 2.39 1.84; O 1.80 2.49 -0.01; O -3.10 0.47 0.18; Ga 0.03 3.17 0.15; O -1.96 0.26 -2.52; O 0.63 1.94 -2.62; O 0.53 -1.12 3.13; O -2.21 -1.44 2.24", "trapped_electrons'_Kohn–Sham_level_eV": {"HSE06": -2.6, "DD-PBE0": -3.8, "HISS": -3.26, "HSE06, relaxed": -2.62}, "formation_energy_eV": {"r²SCAN": 3.41, "HSE06": 3.28, "DD-PBE0": 3.41, "HISS": 3.71, "HSE06, relaxed": 3.31}}], "level_(+2/0)_from_the_conduction_edge_eV": {"r²SCAN": 0.09, "HSE06": -0.23, "DD-PBE0": -0.76, "HISS": -0.56, "HSE06, relaxed": -0.26}, "stable_charge_at_the_conduction_edge,_before_any_hop": {"r²SCAN": "+2", "HSE06": "0", "DD-PBE0": "0", "HISS": "0", "HSE06, relaxed": "0"}, "those_methods_agree_on_it": false, "levels_with_every_charge_at_the_chosen_site_eV": {"(+2/+1)": {"r²SCAN": 1.77, "HSE06": 1.5, "DD-PBE0": 0.99, "HISS": 1.26, "HSE06, relaxed": 1.45}, "(+1/0)": {"r²SCAN": -1.59, "HSE06": -1.95, "DD-PBE0": -2.52, "HISS": -2.37, "HSE06, relaxed": -1.98}}, "correlation_energy_U_there,_the_second_electron's_level_less_the_first's_eV": {"r²SCAN": -3.36, "HSE06": -3.45, "DD-PBE0": -3.51, "HISS": -3.63, "HSE06, relaxed": -3.43}, "notes": ["At charge +2, the film doesn't go back once the defect is undone, but in r²SCAN stays 0.33 eV over where it began.", "At charge 0, the film doesn't go back once the defect is undone, but in r²SCAN stays 0.61 eV over where it began."], "note_on_the_runs": "A run of rough relaxations has up to four, with the time of all and the steps of the longest.", "run_times": ["rough r²SCAN relaxations of a search, in our DFT code, 45 runs (167 to 168 atoms): 135 to 1,987 s each on 4 vCPUs (AMD EPYC, AMD EPYC 9755, Intel Xeon).", "relaxations with a learned potential, and not DFT, 2 runs (167 atoms): 5 to 6 s each on one shared H100.", "r²SCAN relaxation and single point, in our DFT code, 5 runs (167 to 168 atoms): 236 to 866 s each on 8 vCPUs (AMD EPYC 9755).", "single points in HSE06, DD-PBE0, HISS, with the search for lower states, in our DFT code, 3 runs (167 atoms): 43 to 135 s each on one H100.", "HSE06 relaxation and single point, in our DFT code, 3 runs (167 atoms): 20 to 59 s each on one H100.", "the molecule O₂ in each method, in our DFT code (2 atoms): 43 s on one H200.", "r²SCAN force constants by finite differences, in our DFT code (168 atoms): 307 s on 8 vCPUs (Intel Xeon).", "rough r²SCAN relaxations of a search, in our DFT code (168 atoms): 8 s on one H200.", "r²SCAN relaxation and single point, in our DFT code (168 atoms): 11 s on one H200.", "single points in HSE06, DD-PBE0, HISS, with the search for lower states, in our DFT code (168 atoms): 35 s on one H200.", "HSE06 relaxation and single point, in our DFT code (168 atoms): 19 s on one H200.", "single points in r²SCAN, HSE06, DD-PBE0, HISS, with the search for lower states, in our DFT code (168 atoms): 110 s on one H200.", "single points in HSE06, with the search for lower states, in our DFT code (168 atoms): 32 s on one H200."]}